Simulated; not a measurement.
{"formula": "ScAgSn", "space_group": "P6_3mc", "property": "orbital make-up of the electronic states", "method": {"name": "r²SCAN, with Löwdin's projections of the states", "program": "our DFT code", "known_error": "In our tests on 61 crystals, our DFT code and VASP agreed within 0.05 eV on a centre and 1 point on a share nine times in ten, but another choice of orbitals often changes a share by 10 to 60% of itself, and typically moves a centre by 0.1 eV, or by 0.3 for an early metal's d and 0.7 for a metal's p."}, "notes": ["Our DFT code projects the states on free atoms' orbitals, made orthogonal by Löwdin's method, and our own script averages over energy, so counts and shares are approximate.", "A shell's centre is the mean energy of the middle 80% of its filled states, over all its element's atoms, and its marks are the means around their 10% and 90% points. Its count includes its share of the bonds, so a formally empty shell has one too.", "Energies are from the Fermi level, and states are counted down to −12 eV, or −17 for Sc 3d, Sn 5s and Sn 5p. A shell may have gaps between its marks, so its centre is a mean and needn't be a level. Weight in a distant band can pull a mark far out, and the centre too.", "Densities of states are of both spins, and are converged to about 5%, except beside narrow peaks and in dips. Those at the Fermi level are averaged over about 0.1 eV, so beside a steep edge they take in its tail.", "The rest of the states lies in shells that aren't named, such as most elements' outer s, or in no orbital, as between the atoms. Most metals' empty p shells aren't projected on, so their neighbours' counts and shares take in part of that weight.", "The d shell of Sc is wide enough to take in part of the neighbours' states, so its weight in the filled states and at the Fermi level can be too high.", "These states are calculated without spin–orbit coupling, which would split Sn 5p."], "structure": {"cell": {"a": 4.585, "c": 7.086}, "sites": [["Sc", "2a", 0, 0, 0], ["Ag", "2b", "1/3", "2/3", 0.1778], ["Sn", "2b", "1/3", "2/3", 0.7787]], "relaxed_in": "r²SCAN", "starting_structure": "a calculated one from the Open Quantum Materials Database"}, "values": {"filled_shells": {"Sc 3d": {"electrons_per_atom": 1.8, "centre_eV": -2.04, "lower_mark_eV": -6.1, "upper_mark_eV": -0.6}, "Ag 4d": {"electrons_per_atom": 9.7, "centre_eV": -5.76, "lower_mark_eV": -6.3, "upper_mark_eV": -4.8}, "Sn 5s": {"electrons_per_atom": 1.5, "centre_eV": -8.11, "lower_mark_eV": -9.3, "upper_mark_eV": -3.7}, "Sn 5p": {"electrons_per_atom": 3.5, "centre_eV": -2.86, "lower_mark_eV": -6.0, "upper_mark_eV": -1.0}}, "states_at_the_fermi_level_per_eV_per_atom": 0.17, "mean_states_per_eV_per_atom_in_ranges_from_the_fermi_level": {"−1.5 to 0 eV": 0.43, "−0.3 to 0 eV": 0.11, "0 to 0.3 eV": 0.33, "0 to 1.5 eV": 0.84}, "shares_at_the_fermi_level_percent": {"Sc 3d": 70, "Sn 5p": 14, "Ag 4d": 5, "Sn 5s": 1, "the rest": 9}, "states_at_the_fermi_level_per_eV_per_atom_of_its_element": {"Sc 3d": 0.35, "Ag 4d": 0.027, "Sn 5s": 0.003, "Sn 5p": 0.071}}, "ground_state": {"method": "r²SCAN", "program": "our DFT code", "energy_above_hull_meV_per_atom": 0, "magnetic_order": "none"}, "notes_on_the_results": {"notes": ["Within 1.5 eV of the Fermi level the density of states, per eV and atom and averaged over about 0.1 eV, is highest (1.70) at +1.35 eV. Within 1.5 eV of the Fermi level it is lowest (0.10) at −0.15 eV."]}, "run_times": {"this_property": ["Our DFT code, r²SCAN single point with density of states (6 atoms, 405 k-points, 2,890-point k-mesh for the density of states): 45 s on 4 vCPUs (AMD EPYC)."]}}